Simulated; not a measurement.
{"formula": "TlAgSe", "space_group": "Pnma", "property": "band gap", "method": {"name": "HSE06, without phonons or spin–orbit coupling, but for the values that name the coupling", "program": "dft", "known_error": "In our tests on 80 compounds of Cu or Ag, HSE06 missed the measured gap by 0.35 eV on average, and was usually too narrow."}, "notes": ["HSE06's band edges were sought on its k-mesh, at points where the ground state's bands lie at or near their edges, and where its own levels pointed to a narrower gap. So a place that symmetry doesn't fix is usually taken from those bands, and is only rough.", "The change that spin–orbit coupling makes to the gap is from HSE06 made self-consistent with it.", "Coordinates of k are in the reciprocal axes of the conventional cell."], "structure": {"cell": {"a": 8.419, "b": 4.67, "c": 7.559}, "sites": [["Tl", "4c", 0.0035, 0.25, 0.181], ["Ag", "4c", 0.3268, 0.25, 0.9155], ["Se", "4c", 0.1812, 0.25, 0.6016]], "relaxed_in": "r²SCAN", "starting_structure": "a calculated one from the Materials Project"}, "values": {"band_gap_eV": 1.15, "gap_type": "indirect", "valence_top_at": "near k = (0, 0.4, 0)", "conduction_bottom_at": "zone-boundary point k = (0, 0.5, 0.5)", "least_direct_gap_eV": 1.23, "least_direct_gap_at": "near k = (0.21, 0, 0)", "band_gap_with_spin_orbit_eV": 1.0, "least_direct_gap_with_spin_orbit_eV": 1.09}, "ground_state": {"method": "r²SCAN", "program": "dft", "energy_above_hull_meV_per_atom": 0, "band_gap_eV": 0.91, "band_gap_with_spin_orbit_eV": 0.75, "magnetic_order": "none"}, "run_times": {"this_property": ["HSE06 single point with band energies, 2 runs (12 atoms): 30 s (18 k-points, bands at 4 k-points) and 58 s (54 k-points, bands at 8 k-points) on 16 vCPUs (AMD EPYC).", "HSE06 single point (12 atoms, 54 k-points): 97 s on 16 vCPUs (AMD EPYC).", "HSE06+SOC single point with band energies (12 atoms, 18 k-points, bands at 4 k-points): 1.8 min on 32 vCPUs (AMD EPYC).", "Together these used 1.8 vCPU-hours."]}}